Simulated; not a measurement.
{"formula": "Ba5Nb4O15", "space_group": "P-3m1", "property": "lattice thermal conductivity", "of": {"temperature_K": 300}, "method": {"name": "the phonons' Boltzmann equation with three-phonon, four-phonon and isotope scattering, and wave-like tunnelling between branches, on forces from r²SCAN", "program": "The DFT code, phono3py 4.13 and FourPhonon 1.3, with our own scripts for the force constants", "known_error": "In our test of r²SCAN near 300 K on 44 crystals that are bonded in three dimensions, it lay typically 13% above single crystals' measured values and 50% above polycrystals', and one in ten was off by a factor of 2."}, "notes": ["The conductivity is a mean over directions, for the perfect lattice as it is at 0 K, whether or not that survives to this temperature.", "The force constants were fitted to the forces in 58 randomly displaced supercells, with Born charges found by perturbation theory with r²SCAN.", "The strongest bonds set the cubic forces' share, which says little of a loosely held atom.", "The carriers' medians are weighted by the heat that each mode carries, and that of the free path needn't be the product of the other two. These medians follow whichever modes still carry the heat, so more scattering can raise them.", "Branches are counted from the lowest at each wavevector.", "The phonons' mesh has 243 wavevectors, and a listed mode's share of the heat is that of all its equivalent wavevectors together. The modes nearest Γ also stand for the longer waves that the mesh misses, so their shares, and those of the lowest frequencies, depend on the mesh.", "Tunnelling between branches is in the conductivity, and is left out of the shares of the heat and of the medians. Tunnelling isn't calculated again for any figure in grains, with one isotope or without four-phonon scattering.", "The grains' walls are taken to scatter every phonon.", "Wavevectors q are in the reciprocal axes of the conventional cell.", "The remaining notes are on the crystal's structure and ground state.", "In a wide-gap oxide of Ti, V, Nb, Ta, Mo or W, the gap in r²SCAN is typically 0 to 15% below the measured edge of absorption, by our tests."], "structure": {"cell": {"a": 5.811, "c": 11.821}, "sites": [["Ba", "1a", 0, 0, 0], ["Ba", "2d", "1/3", "2/3", 0.2083], ["Ba", "2d", "1/3", "2/3", 0.5708], ["Nb", "2c", 0, 0, 0.317], ["Nb", "2d", "1/3", "2/3", 0.8948], ["O", "3e", 0.5, 0, 0], ["O", "6i", 0.1634, 0.8366, 0.3871], ["O", "6i", 0.1696, 0.8304, 0.8082]], "relaxed_in": "r²SCAN", "starting_structure": "a measured one from the Crystallography Open Database"}, "values": {"conductivity_W_per_m_K": 2.6, "conductivity_by_axis_W_per_m_K": {"a": 2.9, "b": 2.9, "c": 2.1}, "isotopically_pure_conductivity_W_per_m_K": 2.6, "conductivity_in_100_nm_grains_W_per_m_K": 2.1, "lattice_thermal_diffusivity_mm2_per_s": 1.1, "isochoric_heat_capacity_MJ_per_m3_K": 2.33, "heat_carriers": {"median_free_path_nm": 22, "median_speed_km_per_s": 2.6, "median_lifetime_ps": 6.9, "percent_of_heat_capacity_that_carries_half_the_heat": 0.63}, "frequency_below_which_heat_is_carried_cm-1": {"50%": 49, "90%": 252}, "percent_of_heat_by_frequency_cm-1": {"0 to 50": 50, "50 to 100": 23, "100 to 150": 7, "150 to 200": 8, "200 to 250": 2, "250 to 300": 3, "300 to 350": 3, "over 350": 4}, "percent_of_heat_by_branch": {"1": 18, "2": 22, "3": 17, "4": 6, "5": 5, "6": 2, "7 to 72": 29}, "modes_that_carry_the_most_heat": [{"branch": 3, "at": "q = (1/9, 0, 0)", "equivalent_wavevectors": 6, "frequency_cm-1": 44, "speed_km_per_s": 5.6, "lifetime_ps": 15, "percent_of_heat": 9.9}, {"branch": 2, "at": "q = (1/9, 0, 0)", "equivalent_wavevectors": 6, "frequency_cm-1": 25, "speed_km_per_s": 3.2, "lifetime_ps": 26, "percent_of_heat": 5.9}, {"branch": 1, "at": "q = (1/9, 0, 0)", "equivalent_wavevectors": 6, "frequency_cm-1": 22, "speed_km_per_s": 3.2, "lifetime_ps": 23, "percent_of_heat": 5.2}, {"branch": 3, "at": "q = (0, 0, 1/3)", "equivalent_wavevectors": 2, "frequency_cm-1": 49, "speed_km_per_s": 4.6, "lifetime_ps": 17, "percent_of_heat": 4.1}, {"branch": 2, "at": "q = (1/9, 0, 1/3)", "equivalent_wavevectors": 6, "frequency_cm-1": 37, "speed_km_per_s": 2.7, "lifetime_ps": 20, "percent_of_heat": 3.6}, {"branch": 1, "at": "q = (0, 1/9, 1/3)", "equivalent_wavevectors": 6, "frequency_cm-1": 36, "speed_km_per_s": 2.6, "lifetime_ps": 20, "percent_of_heat": 3.4}, {"branch": 2, "at": "q = (0, 1/9, 1/3)", "equivalent_wavevectors": 6, "frequency_cm-1": 41, "speed_km_per_s": 3.2, "lifetime_ps": 11, "percent_of_heat": 2.7}, {"branch": 2, "at": "q = (1/9, 1/9, 1/3)", "equivalent_wavevectors": 12, "frequency_cm-1": 47, "speed_km_per_s": 2.6, "lifetime_ps": 9.6, "percent_of_heat": 2.5}], "heat_capacity_weighted_anharmonic_linewidth_percent_of_frequency": 2.8, "cubic_forces_at_classical_thermal_displacements_percent_of_harmonic": 15, "four_phonon_percent_of_heat_carrying_phonons_scattering": 9, "tunnelling_percent_of_conductivity": 20}, "ground_state": {"method": "r²SCAN", "program": "dft", "energy_above_hull_meV_per_atom": 0, "magnetic_order": "none"}, "notes_on_the_results": {"notes": ["The conductivity would be 8% higher without four-phonon scattering, and 1% lower in the relaxation-time approximation.", "Our own correction for the longest sound waves, which phono3py's mesh samples poorly, gives 14% of the conductivity.", "A separate calculation of its harmonic spectrum, by frozen waves, found no imaginary mode at its own wavevectors."]}, "run_times": {"this_property": ["Drawing of randomly displaced supercells: 2 s on 4 vCPUs (AMD EPYC).", "r²SCAN single point, 58 runs: from 14 s (72 atoms, 4 k-points) to 1.8 min (120 atoms, 6 k-points) on 16 vCPUs, summing to 40 min.", "r²SCAN single point, 4 runs (72 atoms, 3 k-points): 48 to 53 s each on 4 vCPUs (Intel Xeon), summing to 3.4 min.", "r²SCAN DFPT permittivity and Born charges with their ground state (24 atoms, 36 k-points, 48-point k-mesh for the field's response in a reduced basis): 1.7 min on 16 vCPUs (AMD EPYC).", "phono3py and FourPhonon, phonon Boltzmann transport with three-phonon scattering and randomly sampled four-phonon processes, after a fit of force constants to given forces (24 atoms, 243 three-phonon q-points): 1.8 min on 16 vCPUs (AMD EPYC).", "Together these used 12 vCPU-hours."]}}